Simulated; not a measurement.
{"formula": "GeAsP", "space_group": "P2_1", "property": "Seebeck coefficient against doping and temperature", "of": {"carriers": "holes"}, "method": {"name": "Boltzmann equation at a constant relaxation time, on r²SCAN's bands with spin–orbit coupling and without rVV10", "program": "The DFT code and BoltzTraP2 26.3.1", "known_error": "In our only tests with gaps over 1 eV in r²SCAN, on three oxides and TiCoSb, whose gaps reach 2.2 eV, it fell short of all 14 measured coefficients, typically by a third."}, "notes": ["BoltzTraP2 interpolated the bands from 602 k-points that symmetry leaves distinct, and misses further points near the edges by about 3 meV.", "Each mass is that of one parabolic band with as many holes and the same conductivity or Seebeck coefficient. Those are of the holes alone, and count the undoped crystal's own among them.", "The values without an axis are for grains of all orientations side by side. In so low a symmetry the axes are the conductivity's principal ones, which are found anew at each doping and temperature.", "While one sign of carrier conducts, the coefficient depends on how the relaxation time changes with energy, and not on its length. The second set of values has scattering in proportion to the density of states, which in doped crystals missed measurements by more, nearly always falling short, and sometimes had the wrong sign.", "The highest power factor is sought among the dopings of 10¹⁷ to 10²¹ per cm³ that give the coefficient the carriers' own sign, and leave the Fermi level within 0.5 eV of the gap.", "Doping only moves the Fermi level in the static crystal's bands, which is crude at 10²¹ per cm³. Phonon drag and polarons are left out, and whether the crystal can be so doped or so heated isn't calculated."], "caution": "Some of these results are doubtful; see the notes after them.", "structure": {"cell": {"a": 5.103, "b": 5.104, "c": 5.177, "beta": 89.97}, "sites": [["Ge", "2a", 0.2452, 0, 0.0001], ["As", "2a", 0.4068, 0.6559, 0.2918], ["P", "2a", 0.0837, 0.3329, 0.2686]], "relaxed_in": "r²SCAN+rVV10", "starting_structure": "a calculated one from the Alexandria database"}, "values": {"net_doping_per_cm3": [1e+18, 1e+19, 1e+20, 1e+21], "seebeck_coefficient_microvolt_per_K": {"300 K": [527, 335, 171, 54], "600 K": [648, 450, 260, 102], "900 K": [670, 510, 315, 140]}, "seebeck_coefficient_with_scattering_by_density_of_states_microvolt_per_K": {"300 K": [398, 214, 89, 26], "600 K": [544, 349, 175, 56], "900 K": [518, 423, 235, 84]}, "seebeck_coefficient_by_axis_microvolt_per_K": {"best conducting": {"300 K": [529, 337, 173, 55], "600 K": [650, 453, 262, 101], "900 K": [680, 509, 314, 136]}, "second": {"300 K": [518, 326, 164, 50], "600 K": [638, 441, 252, 97], "900 K": [656, 504, 310, 140]}, "third": {"300 K": [536, 343, 175, 54], "600 K": [654, 456, 266, 107], "900 K": [662, 519, 325, 151]}}, "conductivity_over_relaxation_time_1e18_per_ohm_m_s": {"300 K": [0.062, 0.61, 5.9, 50], "600 K": [0.055, 0.55, 5.4, 47], "900 K": [0.052, 0.5, 4.9, 44]}, "conductivity_over_relaxation_time_by_axis_1e18_per_ohm_m_s": {"best conducting": {"300 K": [0.098, 0.98, 9.5, 83], "600 K": [0.09, 0.9, 8.8, 78], "900 K": [0.084, 0.82, 8.1, 72]}, "second": {"300 K": [0.052, 0.51, 4.7, 35], "600 K": [0.043, 0.43, 4.1, 34], "900 K": [0.039, 0.37, 3.7, 32]}, "third": {"300 K": [0.035, 0.35, 3.5, 31], "600 K": [0.033, 0.33, 3.3, 30], "900 K": [0.033, 0.31, 3.1, 29]}}, "undoped_seebeck_coefficient_microvolt_per_K": {"600 K": -241, "900 K": -171}, "undoped_seebeck_coefficient_with_scattering_by_density_of_states_microvolt_per_K": {"600 K": -661, "900 K": -483}, "undoped_seebeck_coefficient_by_axis_microvolt_per_K": {"best conducting": {"600 K": -59, "900 K": -35}, "second": {"600 K": -331, "900 K": -252}, "third": {"600 K": -448, "900 K": -308}}, "undoped_conductivity_over_relaxation_time_1e18_per_ohm_m_s": {"600 K": 0.00022, "900 K": 0.016}, "undoped_conductivity_over_relaxation_time_by_axis_1e18_per_ohm_m_s": {"best conducting": {"600 K": 0.0003, "900 K": 0.021}, "second": {"600 K": 0.00019, "900 K": 0.013}, "third": {"600 K": 0.00018, "900 K": 0.013}}, "undoped_carriers_of_each_sign_per_cm3": {"600 K": 1500000000000000.0, "900 K": 1.2e+17}, "fermi_level_below_the_valence_band_top_eV": {"300 K": [-0.07, -0.01, 0.06, 0.22], "600 K": [-0.23, -0.11, 0.02, 0.21], "900 K": [-0.42, -0.24, -0.05, 0.18]}, "conductivity_mass_in_electron_masses": {"300 K": [0.46, 0.46, 0.48, 0.57], "600 K": [0.51, 0.51, 0.52, 0.6], "900 K": [0.56, 0.56, 0.57, 0.64]}, "seebeck_mass_in_electron_masses": {"300 K": [1.3, 1.3, 1.6, 1.8], "600 K": [1.7, 1.7, 1.7, 1.8], "900 K": [1.8, 1.8, 1.8, 1.9]}, "highest_power_factor_over_relaxation_time_1e10_W_per_m_K2_s": {"300 K": 20, "600 K": 52, "900 K": 87}, "doping_at_that_power_factor_per_cm3": {"300 K": 3e+20, "600 K": 5e+20, "900 K": 9e+20}, "seebeck_coefficient_at_that_power_factor_microvolt_per_K": {"300 K": 113, "600 K": 141, "900 K": 148}, "gap_of_these_bands_eV": 1.09}, "ground_state": {"method": "r²SCAN+rVV10", "program": "dft", "energy_above_hull_meV_per_atom": 23, "magnetic_order": "none"}, "notes_on_the_results": {"notes": ["The undoped crystal's own electrons and holes change the coefficient by 10 μV/K or more up to 10¹⁸ per cm³ at 900 K, and the second set's often at heavier doping and lower temperature too. Those values hang on the gap, and on giving electrons and holes the same relaxation time. r²SCAN usually makes a gap too narrow. HSE06 gives these bands a gap of 1.42 eV.", "The bands have a gap of 1.09 eV, against a gap of 1.12 eV without spin–orbit coupling.", "Within 0.3 eV of their top, the valence bands have maxima at a point near k = (0.29, 0, 0.03) (2 valleys, in one spin–orbit branch), at a point near k = (0.29, 0, 0.03) (2 valleys, in one spin–orbit branch, 0.02 eV lower), at a point near k = (0, 0.29, 0) (2 valleys, 0.04 eV lower) and at a point near k = (0.44, 0.42, 0.5) (2 valleys, in one spin–orbit branch, 0.07 eV lower). Here k is in the reciprocal axes of the conventional cell. Valleys with a barrier of under 15 meV between them count as one. Where the coupling parts the spins, a valley that is named for a point may lie beside it.", "The undoped values hang on the gap, and the coefficient above all on the assumption that electrons and holes have the same relaxation time. At 600 K they hold only for a perfect crystal, since a real one's defects can outnumber so few carriers. At 600 K the coefficient can be tens of μV/K off, since the sums count no state over 18 kT from the Fermi level. At 300 K the gap is too wide for the sums to give them.", "The remaining notes are on the crystal's structure and ground state.", "At its size, the gap in r²SCAN+rVV10 is typically 20 to 40% too narrow, by our tests, and can be under half the real one."]}, "run_times": {"this_property": ["r²SCAN single point, 2 runs (6 atoms): 9 s (90 k-points) and 12 s (250 k-points) on 4 vCPUs (AMD EPYC).", "r²SCAN single point with band energies, 3 runs (6 atoms, 90 k-points): from 10 s (bands at 54 k-points) to 15 s (bands at 135 k-points) on 4 vCPUs (AMD EPYC), summing to 39 s.", "r²SCAN+SOC single point with band energies, 3 runs (6 atoms, 90 k-points): from 16 s (bands at 78 k-points) to 32 s (bands at 299 k-points) on 16 vCPUs, summing to 67 s.", "BoltzTraP2, band interpolation and Boltzmann transport (6 atoms, 18 bands, 602 irreducible k-points): 8 s on 4 vCPUs (Intel Xeon).", "BoltzTraP2, band interpolation and search for valleys (6 atoms, 18 bands, 602 irreducible k-points): 5 s on 4 vCPUs (Intel Xeon).", "Together these used 23 vCPU-minutes."]}}